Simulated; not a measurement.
{"formula": "FrBiTe2", "space_group": "R-3m", "property": "effective masses", "method": {"name": "r²SCAN+rVV10 without spin–orbit coupling or phonons, as the bare bands' conductivity masses, averaged over each edge's carriers at 300 K", "program": "The DFT code and BoltzTraP2 26.3.1", "known_error": "In our tests on two lead chalcogenides, of whose gaps spin–orbit coupling takes much, masses without it were about four times the measured ones or more."}, "notes": ["A carrier's mass is the harmonic mean over directions.", "The distance to the next band is the least at one k-point, among the states within 0.1 eV of the edge.", "Coordinates of k are in the reciprocal axes of the conventional cell.", "The remaining notes are on the crystal's structure and ground state.", "Rough estimates, from structures that learned potentials relaxed, put some other structures of this formula higher, and DFT didn't calculate them.", "Nearly all the compounds of Fr from which the hull is built are copies of like elements' compounds, so a missing competing phase is likelier than usual.", "Without spin–orbit coupling, the gap in r²SCAN+rVV10 of a compound of Pb, Bi or Po can be far wider than the real one, as it is in PbTe and Bi₂Te₃.", "With spin–orbit coupling a gap in r²SCAN+rVV10 is usually too narrow, so it needn't be nearer the real one than the gap without."], "caution": "Some of these results are doubtful; see the notes after them.", "values": {"electron_mass_mₑ": 0.18, "electron_masses_by_direction_mₑ": {"in the ab plane": 0.13, "along c": 0.96}, "electron_density_of_states_mass_mₑ": 0.23, "effective_density_of_conduction_states_at_300_K_per_cm3": 2.8e+18, "conduction_bottom_at": "zone-boundary point k = (0, 0, 1.5)", "distance_to_the_next_conduction_band_eV": 0.83, "hole_mass_mₑ": 0.94, "hole_masses_by_direction_mₑ": {"in the ab plane": 0.72, "along c": 2.4}, "hole_density_of_states_mass_mₑ": 5.9, "effective_density_of_valence_states_at_300_K_per_cm3": 3.6e+20, "valence_top_at": "near k = (0.01, 0.17, 0.53)", "distance_to_the_next_valence_band_eV": 0.08}, "structure": {"cell": {"a": 4.584, "c": 27.202}, "sites": [["Fr", "3a", 0, 0, 0], ["Bi", "3b", 0, 0, 0.5], ["Te", "6c", 0, 0, 0.2305]], "relaxed_in": "r²SCAN+rVV10", "starting_structure": "a guess, made by putting other elements into another crystal's structure, with its cell estimated from like compounds, by learned potentials and a fit to DFT's volumes"}, "ground_state": {"method": "r²SCAN+rVV10", "program": "dft", "energy_above_hull_meV_per_atom": 0, "magnetic_order": "none"}, "notes_on_the_results": {"notes": ["Spin–orbit coupling, which is left out, takes much of HSE06's gap, so the real masses may be far from these, and even several times lighter."]}, "run_times": {"this_property": ["r²SCAN+rVV10 single point with band energies, 2 runs (4 atoms, 50 k-points): 14 s (bands at 48 k-points) and 15 s (bands at 1 k-point) on 4 vCPUs.", "r²SCAN+rVV10 single point with band energies, 5 runs (4 atoms, 50 k-points): from 7 s (bands at 249 k-points) to 11 s (bands at 320 k-points) on 16 vCPUs, summing to 46 s.", "BoltzTraP2, band interpolation and Boltzmann transport (4 atoms, 4 bands, 790 irreducible k-points): 29 s on 4 vCPUs (AMD EPYC).", "Together these used 16 vCPU-minutes."]}}